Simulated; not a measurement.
{"formula": "Li2MnGeO4", "space_group": "Pmn2_1", "property": "altermagnetism and spin splitting", "method": {"name": "r²SCAN+U (U = 1.7 eV on Mn)", "program": "dft", "known_error": "Its classing of a given order agreed with a second analysis for all 137 antiferromagnets in our tests, so it is as sure as the calculated order and structure."}, "notes": ["In the calculated order, spins are opposed in half of the Mn–Mn pairs at 4.53 Å and in all at 5.06 Å. The real crystal's pattern can be another.", "The remaining notes are on the crystal's structure and ground state.", "In our tests on oxides of divalent Mn or Ni, the gap in r²SCAN with a U was mostly too narrow, by up to 1.8 eV.", "r²SCAN+U can choose the wrong magnetic order, or give one to a crystal that really has none."], "values": {"is_altermagnet": false, "largest_spin_moment_within_a_sphere_μB": 4.07, "best_other_order_less_best_altermagnet_meV_per_magnetic_atom": -2.6}, "structure": {"cell": {"a": 6.464, "b": 5.446, "c": 5.057}, "sites": [["Li", "4b", 0.2497, 0.1691, 0], ["Mn", "2a", 0, 0.3235, 0.4977], ["Ge", "2a", 0, 0.6779, 0.0062], ["O", "2a", 0, 0.3666, 0.9061], ["O", "2a", 0, 0.6819, 0.3548], ["O", "4b", 0.2224, 0.8281, 0.8874]], "relaxed_in": "r²SCAN+U (U = 1.7 eV on Mn)", "starting_structure": "a calculated one from the Materials Project"}, "ground_state": {"method": "r²SCAN+U", "program": "dft", "energy_above_hull_meV_per_atom": 0, "magnetic_order": "antiferromagnetic"}, "notes_on_the_results": {"notes": ["It isn't an altermagnet, since a translation takes one spin's atoms to the other's, which makes the two spins' bands the same at every k-point. Of the orders that were searched, the best altermagnet lies 2.6 meV per Mn higher. That compares the best order of each sort on the structure and k-points of the search's rougher runs, and so leaves out what each gains by relaxing."]}}